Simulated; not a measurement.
{"formula": "C11H17N3O3", "space_group": "Pc", "property": "relaxed structure and formation energy", "method": {"name": "r²SCAN+rVV10", "program": "dft", "known_error": "On molecular and organic crystals with hydrogen in our tests, none with a Hubbard U, it put 14 formation energies 0.1 eV per atom below their measured enthalpies, and made volumes 5% too small, on average. Its competing phases and elements may have used any of our builds. Put on one zero, their energies agreed within 0.13 meV per atom in nine of ten, but about one magnetic run in fifty ended in another state."}, "notes": ["DFT took every step of the relaxation. No distortion of lower symmetry was looked for, except any that an order of spins or orbitals brings, so the crystal may be unstable against one.", "The hull is built from a list of measured and predicted phases of these elements, in the same method. Most of those were relaxed by a learned potential and then loosely by DFT, which in a few left the potential's cell as it was.", "The formation energy leaves out zero-point energy, which matters with so much hydrogen, and in our tests those of compounds rich in N–H bonds lay 0.06 to 0.19 eV per atom below their measured enthalpies.", "The cohesive energy is relative to free atoms, and not to free molecules.", "An organic compound can lie far above the hull and still keep, since its bonds change only over high barriers.", "The groups are judged by their atoms' distances, and leave out bonds to metals.", "A label such as C1 counts that element's sites, in the structure's order.", "The formation energy is relative to graphite, H₂ molecules, O₂ molecules and N₂ molecules.", "Our list of phases has no other structure of this formula, so none was compared.", "In a crystal of molecules, the gap in r²SCAN+rVV10 was typically 35 to 45% narrower than by G₀W₀ in our tests."], "caution": "Some of these results are doubtful; see the notes after them.", "structure": {"cell": {"a": 3.859, "b": 8.301, "c": 17.117, "beta": 100.37}, "sites": [["C", "2a", 0, 0.0045, 0], ["C", "2a", 0.0746, 0.1719, 0.9868], ["C", "2a", 0.0624, 0.1151, 0.4434], ["C", "2a", 0.2783, 0.3744, 0.8995], ["C", "2a", 0.2744, 0.0949, 0.8627], ["C", "2a", 0.2784, 0.1881, 0.3235], ["C", "2a", 0.4752, 0.4729, 0.1999], ["C", "2a", 0.5689, 0.442, 0.628], ["C", "2a", 0.676, 0.2686, 0.6472], ["C", "2a", 0.8221, 0.0723, 0.1332], ["C", "2a", 0.8695, 0.9567, 0.0693], ["H", "2a", 0.0343, 0.2402, 0.2915], ["H", "2a", 0.2167, 0.4486, 0.9473], ["H", "2a", 0.1139, 0.4092, 0.8435], ["H", "2a", 0.2788, 0.4594, 0.725], ["H", "2a", 0.4357, 0.2827, 0.3566], ["H", "2a", 0.3439, 0.4443, 0.5789], ["H", "2a", 0.3681, 0.3537, 0.1835], ["H", "2a", 0.422, 0.1311, 0.282], ["H", "2a", 0.455, 0.2013, 0.6626], ["H", "2a", 0.5539, 0.389, 0.8946], ["H", "2a", 0.6312, 0.165, 0.1096], ["H", "2a", 0.7055, 0.4594, 0.247], ["H", "2a", 0.7422, 0.0108, 0.1832], ["H", "2a", 0.7809, 0.5067, 0.6067], ["H", "2a", 0.8358, 0.2698, 0.5332], ["H", "2a", 0.8886, 0.2615, 0.6991], ["H", "2a", 1.067, 0.1369, 0.1534], ["O", "2a", 0.0029, 0.2618, 0.4481], ["O", "2a", 0.0302, 0.2837, 0.0311], ["O", "2a", 0.3941, 0.1342, 0.8038], ["N", "2a", 0.2072, 0.2068, 0.9172], ["N", "2a", 0.2026, 0.0641, 0.3783], ["N", "2a", 0.7918, 0.196, 0.5788]], "relaxed_in": "r²SCAN+rVV10", "before_relaxation": {"source": "a measured one from the Crystallography Open Database", "space_group": "Pc", "cell": {"a": 4.109, "b": 8.45, "c": 17.281, "beta": 98.98}, "sites": [["C", "2a", 0, 0.0008, 0], ["C", "2a", 0.0665, 0.1659, 0.9865], ["C", "2a", 0.0698, 0.1168, 0.4445], ["C", "2a", 0.2663, 0.3679, 0.9033], ["C", "2a", 0.2726, 0.0912, 0.8648], ["C", "2a", 0.2915, 0.186, 0.3258], ["C", "2a", 0.5061, 0.4724, 0.1973], ["C", "2a", 0.5924, 0.4415, 0.6262], ["C", "2a", 0.6818, 0.27, 0.6449], ["C", "2a", 0.8077, 0.0641, 0.1306], ["C", "2a", 0.8682, 0.9518, 0.0679], ["H", "2a", 0.0929, 0.2251, 0.295], ["H", "2a", 0.14, 0.4339, 0.9328], ["H", "2a", 0.2066, 0.3902, 0.8485], ["H", "2a", 0.3476, 0.4667, 0.72], ["H", "2a", 0.4055, 0.2716, 0.3548], ["H", "2a", 0.406, 0.4457, 0.5841], ["H", "2a", 0.4144, 0.3707, 0.1816], ["H", "2a", 0.4303, 0.1406, 0.2918], ["H", "2a", 0.4903, 0.2132, 0.6567], ["H", "2a", 0.4968, 0.3888, 0.9192], ["H", "2a", 0.6168, 0.1271, 0.1123], ["H", "2a", 0.7014, 0.4588, 0.2352], ["H", "2a", 0.7717, 0.0056, 0.1761], ["H", "2a", 0.7768, 0.4942, 0.6083], ["H", "2a", 0.8258, 0.2608, 0.5395], ["H", "2a", 0.8528, 0.2644, 0.6904], ["H", "2a", 0.9956, 0.1318, 0.1438], ["O", "2a", 0.0185, 0.2597, 0.4495], ["O", "2a", 0.02, 0.276, 0.0294], ["O", "2a", 0.3867, 0.1297, 0.8065], ["N", "2a", 0.1982, 0.2004, 0.9181], ["N", "2a", 0.2085, 0.0644, 0.3804], ["N", "2a", 0.7992, 0.1981, 0.5771]]}}, "values": {"formation_energy_eV_per_atom": -0.312, "energy_above_hull_meV_per_atom": 124, "cohesive_energy_eV_per_atom": 4.65, "band_gap_eV": 3.4, "gap_is_direct": false, "least_direct_gap_eV": 3.6, "density_g_per_cm3": 1.47, "volume_Å3_per_atom": 7.93, "magnetic_order": "none", "covalent_groups_of_non_metals_per_formula_unit": {"C11H17N3O3": 1}, "dimensions_of_bonding": 0, "is_polar": true, "nearest_neighbours_Å": {"H–N": 1.03, "C–H": 1.08, "C–O": 1.23, "C–N": 1.32, "C–C": 1.43}, "neighbours": {"C1": "3 C (1 at 1.43 and 2 at 1.44 Å)", "C2 and C3": "1 O at 1.23 to 1.24 Å, 1 N at 1.39 to 1.41 Å and 1 C at 1.44 Å", "C4 and C6": "3 H at 1.08 to 1.09 Å and 1 N at 1.46 Å", "C5": "1 O at 1.23 Å and 2 N at 1.37 and 1.38 Å", "C7 and C10": "3 H at 1.09 Å and 1 C at 1.49 to 1.52 Å", "C8": "2 H at 1.09 Å (106° apart) and 2 C at 1.52 Å (C–C–C 111°)", "C9": "2 H at 1.09 and 1.10 Å (106° apart), 1 N at 1.46 Å and 1 C at 1.52 Å (N–C–C 109°)", "C11": "1 N at 1.32 Å and 2 C at 1.43 and 1.49 Å", "H1, H2, H3, H4, H5, H6, H7, H8, H9, H10, H11, H12, H13, H14, H16 and H17": "1 C at 1.08 to 1.10 Å", "H15": "1 N at 1.03 Å, facing 1 O at 1.70 Å (N–H···O 140°)", "O1, O2 and O3": "1 C at 1.23 to 1.24 Å", "N1 and N2": "3 C at 1.37 to 1.46 Å", "N3": "1 H at 1.03 Å and 2 C at 1.32 and 1.46 Å (C–N–C 127°)"}, "lowest_mixture_of_other_formulas": [{"formula": "NH3·H2O", "space_group": "Pbca", "share_of_atoms": 0.618, "formation_energy_eV_per_atom": -0.675}, {"formula": "C", "share_of_atoms": 0.309}, {"formula": "CH4", "space_group": "I-43m", "share_of_atoms": 0.073, "formation_energy_eV_per_atom": -0.258, "structure_is_from": "the Materials Project"}], "energy_above_that_mixture_meV_per_atom": 124}, "measured": ["Measured at 291 K: a = 4.109 Å, b = 8.450 Å, c = 17.281 Å and β = 98.98° (Acta Crystallographica C, 2005; COD 2014732). The relaxed volume is 9.0% smaller. In the measured cell, the relaxed fractional coordinates put every atom but H within 0.14 Å of its measured place, and every H within 0.53 Å. A measured place of H is often rough, above all where it was found with X-rays, which hardly see H and put it too near the atom that it is bonded to."], "notes_on_the_results": {"notes": ["Its volume ends 9% smaller and its cell's a ends 6% shorter than in the measured structure from which it began. The calculation leaves out thermal and zero-point expansion.", "The strongest bonds, judged by their lengths, form separate C₁₁H₁₇O₃N₃ groups, and the shortest contact between those is H–H at 2.15 Å. Between atoms other than H it is C–O at 3.26 Å.", "Started from a learned potential's guess instead, DFT ends with 6 of the 68 atoms over 0.15 Å from the places that are given, by up to 1.12 Å for H. That is 38 meV lower for all 68 atoms together.", "No moments survive from a start with parallel spins.", "The band gap is indirect, from the zone-boundary point k = (0.5, 0.5, 0) to Γ. The least direct gap lies at Γ. Here k is in the reciprocal axes of the conventional cell."]}, "run_times": {"relaxation_and_ground_state": ["The learned potential PET-MAD, first guess at the structure, which DFT may not use (68 atoms): 40 s on 4 vCPUs (Intel Xeon).", "r²SCAN+rVV10 single point, 2 runs (68 atoms, 16 k-points, spin-polarised): 17 to 19 s each on 16 vCPUs.", "r²SCAN+rVV10 relaxation, 7 runs (68 atoms): from 12 s (16 k-points, 2 steps) to 54 s (12 k-points, 11 steps) on 16 vCPUs, summing to 3.7 min.", "r²SCAN+rVV10 single point with band energies, 2 runs (68 atoms, 16 k-points): 20 s (bands at 12 k-points) and 37 s (bands at 37 k-points) on 16 vCPUs (Intel Xeon).", "Together these used 87 vCPU-minutes."]}}